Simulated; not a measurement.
{"formula": "ZnFeTi(PO4)3", "space_group": "R3c", "property": "piezoelectric response", "method": {"name": "r²SCAN+U (U = 2.5 eV on Fe and 1.4 eV on Ti), from the Berry phases and stresses of strained cells, the Born charges and the vibrations at Γ, at 0 K, with those charges from Berry phases, and with the electronic permittivity in HSE06, in its magnetic order", "program": "dft", "known_error": "In our tests of r²SCAN on three crystals like wurtzite, d₃₃ was 2 to 20% from the measured one, and a soft crystal's coefficients, or those whose electrons' and atoms' parts largely cancel, can be much further off; none of those tests was on a magnet."}, "notes": ["Perturbation theory here doesn't take r²SCAN with spin, so the electronic permittivity, on which k² and g rest in part, is HSE06's. In our tests HSE06's electronic permittivity was 5% below the measured one in MnO, and 7 to 25% below PBEsol+U's in four oxides.", "The coefficients are the independent ones of one domain, in Voigt's notation, with x along a and y in the plane of a and b. e is for a held strain, and d for a free crystal. Both change sign in the inverted crystal.", "The remaining notes are on the crystal's structure and ground state.", "In our tests on oxides, the gap in r²SCAN with a U missed measured ones by 0.5 eV on average, and was about as often too wide as too narrow.", "r²SCAN+U can choose the wrong magnetic order, or give one to a crystal that really has none."], "caution": "Some of these results are doubtful; see the notes after them.", "values": {"largest_longitudinal_e_C_per_m2": 0.21, "largest_longitudinal_d_pC_per_N": 1.3, "largest_shear_d_pC_per_N": 1.2, "size_of_hydrostatic_d_pC_per_N": 0.6, "largest_longitudinal_g_mV_m_per_N": 13.9, "largest_thickness_coupling_k2_percent": 0.2, "largest_shear_thickness_coupling_k2_percent": 0.1, "largest_clamped_film_e31f_C_per_m2": 0.09, "largest_harvesting_figure_GPa": 0.09, "e_C_per_m2": {"e15": -0.01, "e22": 0.0, "e31": 0.0, "e33": -0.21}, "d_pC_per_N": {"d15": -0.3, "d22": 0.0, "d31": 0.3, "d33": -1.3}, "elastic_constants_GPa": {"C11": 256, "C12": 120, "C13": 92.4, "C33": 212, "C44": 43.3, "C14": -2.9}}, "structure": {"cell": {"a": 8.553, "c": 20.529}, "sites": [["Zn", "6a", 0, 0, -0.0002], ["Fe", "6a", 0, 0, 0.1417], ["Ti", "6a", 0, 0, 0.3533], ["P", "18b", 0.0386, 0.3708, 0.4131], ["O", "18b", 0.0029, 0.1912, 0.8076], ["O", "18b", 0.0179, 0.1811, 0.4222], ["O", "18b", 0.1437, 0.4635, 0.3527], ["O", "18b", 0.1664, 0.4828, 0.7396]], "relaxed_in": "r²SCAN+U (U = 2.5 eV on Fe and 1.4 eV on Ti)", "starting_structure": "a calculated one from the Materials Project"}, "ground_state": {"method": "r²SCAN+U", "program": "dft", "energy_above_hull_meV_per_atom": 9, "magnetic_order": "antiferromagnetic"}, "notes_on_the_results": {"notes": ["The longitudinal e is largest in size along c, at −0.21 C/m². Of that, −0.08 comes from the electrons with the atoms held, and −0.13 from the atoms' shifts, to which the vibration at 1197 cm⁻¹ (68% O and 32% P, by kinetic energy) gives −0.26.", "A plate's most nearly longitudinal thickness vibration has a coupling k² of up to 0.2%, with the plate's normal along c. Along it, the static permittivity with the cell held is 10.3, and the stiffness against stretching is 212 GPa. A shear thickness vibration's k² is up to 0.1%, with the normal along (x, y, z) = (0.00, 0.63, 0.77). Its motion is along (x, y, z) = (0.00, 0.74, −0.67), with an e of 0.08 C/m² in size and a stiffness at zero field of 69.8 GPa. The static permittivity along that normal is 11.0.", "In a film that its substrate holds in the plane, the transverse coefficient e₃₁,f, which is the charge on its faces for a stretch in the plane, is up to 0.09 C/m² in size, with the film's normal along c. With that normal, e₃₁,f is +0.09 C/m² for any stretch in the plane. Of the +0.09, +0.04 comes from the electrons with the atoms held, and +0.05 from the atoms' shifts. The harvesting figure e₃₁,f²/ε is up to 0.09 GPa, with the normal along c, where the film's relative permittivity is 10.3.", "In size, the largest longitudinal d is 1.3 pC/N, along c. The largest voltage coefficient g of a plate with electrodes on its faces, which is d over the free crystal's permittivity, both along its normal, is 13.9 mV m/N, along c. The largest shear coefficient of any cut is 1.2 pC/N in size, with the field along (x, y, z) = (0.00, 0.62, 0.79), and the shear in a plane that contains the field. The hydrostatic coefficient, which is the polarisation that an equal pressure on all sides gives, is 0.6 pC/N in size. For a field along the polar axis, in whichever sense gives the larger result, the least of the three principal strain coefficients is −0.3 pC/N. That is no further from zero than its error of 0.8 pC/N, so its sign isn't settled.", "For comparison, the crystal was relaxed again and calculated wholly in PBEsol, with a U of 3.5 eV on Fe. Its volume there is 0.1% larger. Its gap on the k-mesh is then 2.43 eV. That gives a largest longitudinal e of 0.28 C/m² and d of 1.8 pC/N. That relaxation, and any run in PBEsol with phonons or Berry phases, count in this record's times, but not in its values."]}, "run_times": {"this_property": ["r²SCAN+U finite-difference Γ-point phonons with their ground state (36 atoms, 50 k-points, spin-polarised): 28 min on 16 vCPUs (AMD EPYC).", "r²SCAN+U single point with Berry-phase polarisation, 42 runs (36 atoms, spin-polarised): from 20 s (3×3×3 k-mesh) to 64 s (4×4×4 k-mesh) on 16 vCPUs (AMD EPYC), summing to 34 min.", "HSE06 single point (36 atoms, 16 k-points, spin-polarised): 49 s on 16 vCPUs (AMD EPYC).", "HSE06 DFPT permittivity and Born charges with their ground state (36 atoms, 16 k-points, further k-points of its own for the field's response, spin-polarised): 7.3 min on 32 vCPUs (AMD EPYC).", "PBEsol+U single point (36 atoms, 3×3×3 k-mesh, spin-polarised): 34 s on 4 vCPUs (AMD EPYC).", "PBEsol+U single point (36 atoms, 108 k-points, spin-polarised): 34 s on 16 vCPUs (AMD EPYC).", "PBEsol+U relaxation (36 atoms, 3×3×3 k-mesh, spin-polarised, 6 steps): 19 s on 16 vCPUs (AMD EPYC).", "PBEsol+U single point with band energies, 2 runs (36 atoms, 108 k-points, spin-polarised): 32 s (bands at 3 k-points) and 54 s (bands at 43 k-points) on 16 vCPUs (AMD EPYC).", "PBEsol+U DFPT Γ-point phonons, permittivity and Born charges with their ground state (36 atoms, 50 k-points, further k-points of its own for the field's response, spin-polarised): 5.7 min on 16 vCPUs (AMD EPYC).", "PBEsol+U single point with Berry-phase polarisation (36 atoms, 3×3×3 k-mesh, spin-polarised): 28 s on 4 vCPUs (AMD EPYC).", "PBEsol+U single point with Berry-phase polarisation, 4 runs (36 atoms, 3×3×3 k-mesh, spin-polarised): 18 to 24 s each on 16 vCPUs (AMD EPYC), summing to 85 s.", "Together these used 23 vCPU-hours."]}}